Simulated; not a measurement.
{"formula": "IF7", "space_group": "Aea2", "property": "orbital make-up of the electronic states", "method": {"name": "r²SCAN+rVV10, with Löwdin's projections of the states", "program": "our DFT code", "known_error": "In our tests on 61 crystals, our DFT code and VASP agreed within 0.05 eV on a centre and 1 point on a share nine times in ten, but another choice of orbitals often changes a share by 10 to 60% of itself, and typically moves a centre by 0.1 eV, or by 0.3 for an early metal's d and 0.7 for a metal's p."}, "notes": ["Our DFT code projects the states on free atoms' orbitals, made orthogonal by Löwdin's method, and our own script averages over energy, so counts and shares are approximate.", "A shell's centre is the mean energy of the middle 80% of its filled states, over all its element's atoms, and its marks are the means around their 10% and 90% points. Its count includes its share of the bonds, so a formally empty shell has one too.", "What a shell has below the lowest energy that is counted, as in the 2s bands of N, O and F, is left out, so its count can be short.", "Energies are from the valence-band top, and states are counted down to −12 eV. A shell may have gaps between its marks, so its centre is a mean and needn't be a level. Weight in a distant band can pull a mark far out, and the centre too.", "The shares of the highest filled and the lowest empty state are means over any states that are degenerate with them. Those within 0.3 eV can differ, since a flatter band nearby can outweigh that state.", "These states are calculated without spin–orbit coupling, which would split I 5p.", "The remaining notes are on the crystal's structure and ground state.", "In a crystal of molecules, the gap in r²SCAN+rVV10 was typically 35 to 45% narrower than by G₀W₀ in our tests."], "caution": "Some of these results are doubtful; see the notes after them.", "structure": {"cell": {"a": 8.797, "b": 8.451, "c": 5.931}, "sites": [["I", "4a", 0, 0, 0], ["F", "4a", 0, 0, 0.3152], ["F", "8b", 0.1005, 0.08, 0.745], ["F", "8b", 0.1675, 0.3736, 0.5114], ["F", "8b", 0.1043, 0.1825, 0.0907]], "relaxed_in": "r²SCAN+rVV10", "starting_structure": "a calculated one from the Materials Project"}, "values": {"filled_shells": {"I 5p": {"electrons_per_atom": 1.3, "centre_eV": -6.53, "lower_mark_eV": -6.9, "upper_mark_eV": -5.9}, "F 2p": {"electrons_per_atom": 5.5, "centre_eV": -2.64, "lower_mark_eV": -5.7, "upper_mark_eV": -0.8}}, "shares_within_0.3_eV_of_the_valence_band_top_percent": {"F 2p": 100}, "shares_within_0.3_eV_of_the_conduction_band_bottom_percent": {"F 2p": 60, "the rest": 39}, "shares_of_the_highest_filled_state_percent": {"F 2p": 100}, "shares_of_the_lowest_empty_state_percent": {"F 2p": 59, "the rest": 40}}, "ground_state": {"method": "r²SCAN+rVV10", "program": "our DFT code", "energy_above_hull_meV_per_atom": 0, "magnetic_order": "none"}, "notes_on_the_results": {"notes": ["The rest of the states lies in shells that aren't named, such as most elements' outer s, or in no orbital, as between the atoms. At the lowest empty state it is so large that the named shells are a poor description.", "The remaining notes are on the crystal's structure and ground state.", "The crystal's relaxation moved far from the starting structure."]}, "run_times": {"this_property": ["Our DFT code, r²SCAN+rVV10 single point with density of states (16 atoms, 75 k-points, 1,008-point k-mesh for the density of states): 65 s on 16 vCPUs (Intel Xeon)."]}}